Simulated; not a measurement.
{"formula": "La4Ru2Au", "space_group": "Cc", "property": "orbital make-up of the electronic states", "method": {"name": "r²SCAN, with Löwdin's projections of the states", "program": "our DFT code", "known_error": "In our tests on 61 crystals, our DFT code and VASP agreed within 0.05 eV on a centre and 1 point on a share nine times in ten, but another choice of orbitals often changes a share by 10 to 60% of itself, and typically moves a centre by 0.1 eV, or by 0.3 for an early metal's d and 0.7 for a metal's p."}, "notes": ["Our DFT code projects the states on free atoms' orbitals, made orthogonal by Löwdin's method, and our own script averages over energy, so counts and shares are approximate.", "A shell's centre is the mean energy of the middle 80% of its filled states, over all its element's atoms, and its marks are the means around their 10% and 90% points. Its count includes its share of the bonds, so a formally empty shell has one too.", "Energies are from the Fermi level, and states are counted down to −12 eV, or −17 for La 5d. A shell may have gaps between its marks, so its centre is a mean and needn't be a level. Weight in a distant band can pull a mark far out, and the centre too.", "Densities of states are of both spins, and are converged to about 5%, except beside narrow peaks and in dips. Those at the Fermi level are averaged over about 0.1 eV, so beside a steep edge they take in its tail.", "The rest of the states lies in shells that aren't named, such as most elements' outer s, or in no orbital, as between the atoms. Most metals' empty p shells aren't projected on, so their neighbours' counts and shares take in part of that weight.", "The d shell of La is wide enough to take in part of the neighbours' states, so its weight in the filled states and at the Fermi level can be too high.", "The f shell of La is empty in the free atom, so its count is mixed in from other states, and its weight in the filled states and at the Fermi level depends much on the projection.", "These states are calculated without spin–orbit coupling, which would split Au 5d."], "values": {"filled_shells": {"La 5d": {"electrons_per_atom": 2.1, "centre_eV": -1.96, "lower_mark_eV": -4.1, "upper_mark_eV": -0.4}, "La 4f": {"electrons_per_atom": 0.2, "centre_eV": -1.75, "lower_mark_eV": -3.3, "upper_mark_eV": -0.6}, "Ru 4d": {"electrons_per_atom": 7.4, "centre_eV": -1.98, "lower_mark_eV": -2.7, "upper_mark_eV": -1.2}, "Au 5d": {"electrons_per_atom": 9.6, "centre_eV": -4.96, "lower_mark_eV": -5.1, "upper_mark_eV": -4.4}}, "states_at_the_fermi_level_per_eV_per_atom": 0.61, "mean_states_per_eV_per_atom_in_ranges_from_the_fermi_level": {"−1.5 to 0 eV": 0.79, "−0.3 to 0 eV": 0.47, "0 to 0.3 eV": 0.79, "0 to 1.5 eV": 0.92}, "shares_at_the_fermi_level_percent": {"La 5d": 61, "Ru 4d": 12, "La 4f": 6, "Au 5d": 1, "the rest": 20}, "states_at_the_fermi_level_per_eV_per_atom_of_its_element": {"La 5d": 0.66, "La 4f": 0.06, "Ru 4d": 0.26, "Au 5d": 0.044}}, "structure": {"cell": {"a": 9.089, "b": 14.704, "c": 7.378, "beta": 129.4}, "sites": [["La", "4a", 0, 0.0371, 0], ["La", "4a", 0.0267, 0.4839, 0.8468], ["La", "4a", 0.0582, 0.2792, 0.1628], ["La", "4a", 0.199, 0.1822, 0.7979], ["Ru", "4a", 0.2947, 0.0845, 0.4787], ["Ru", "4a", 0.3731, 0.3481, 0.1614], ["Au", "4a", 0.2924, 0.3661, 0.7078]], "relaxed_in": "r²SCAN", "starting_structure": "a calculated one from the Alexandria database"}, "ground_state": {"method": "r²SCAN", "program": "our DFT code", "energy_above_hull_meV_per_atom": 35, "magnetic_order": "none"}, "notes_on_the_results": {"notes": ["Within 1.5 eV of the Fermi level the density of states, per eV and atom and averaged over about 0.1 eV, is highest (1.70) at the lower end of that range. Within 1.5 eV of the Fermi level it is lowest (0.42) at −0.35 eV."]}, "run_times": {"this_property": ["Our DFT code, r²SCAN single point with density of states (14 atoms, 6×6×6 k-mesh, 11×11×11 k-mesh for the density of states): 8.7 min on 16 vCPUs (Intel Xeon)."]}}